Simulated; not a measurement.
{"formula": "Zn3(PO4)2", "space_group": "P2_1/c", "property": "spin–orbit splittings at the band edges", "method": {"name": "r²SCAN with spin–orbit coupling", "program": "dft", "known_error": "In our tests on 11 semiconductors with no atom heavier than tellurium, r²SCAN's split-off energies were typically 5% under the measured ones (in Carrier and Wei, arXiv:cond-mat/0403409), while its gaps are usually too narrow, and its spin splittings have had only one test against measurement (Sakano et al., arXiv:1205.3005)."}, "notes": ["The bands, and so the gap, were made self-consistent with spin–orbit coupling, with no atom moved.", "The crystal has an inversion, which with time reversal keeps every level twofold, so no band's spins are split.", "Coordinates of k are in the reciprocal axes of the conventional cell.", "The remaining notes are on the crystal's structure and ground state.", "The gap in r²SCAN is typically 20 to 30% too narrow, by our tests."], "caution": "The crystal's structure or ground state is in some doubt; see the notes after the results.", "structure": {"cell": {"a": 8.271, "b": 9.137, "c": 8.716, "beta": 112.96}, "sites": [["Zn", "4e", 0.0131, 0.1104, 0.3704], ["Zn", "4e", 0.2962, 0.1118, 0.0562], ["Zn", "4e", 0.4158, 0.7338, 0.0311], ["P", "4e", 0.1409, 0.614, 0.6793], ["P", "4e", 0.3574, 0.0599, 0.6915], ["O", "4e", 0.044, 0.181, 0.9228], ["O", "4e", 0.1285, 0.042, 0.2359], ["O", "4e", 0.1612, 0.0201, 0.603], ["O", "4e", 0.2213, 0.7255, 0.8188], ["O", "4e", 0.2517, 0.6009, 0.5725], ["O", "4e", 0.3953, 0.1836, 0.5905], ["O", "4e", 0.3943, 0.1143, 0.8702], ["O", "4e", 0.471, 0.5761, 0.1994]], "relaxed_in": "r²SCAN", "starting_structure": "a calculated one from the Materials Project"}, "values": {"r²SCAN_gap_without_the_coupling_eV": 4.15, "r²SCAN_gap_with_the_coupling_eV": 4.15, "valence_top_at": "near k = (0.5, 0.42, 0)", "conduction_bottom_at": "Γ", "valence_spin_splitting_meV": 0, "valence_spin_splitting_coefficient_α_eV_Å": 0, "conduction_spin_splitting_meV": 0, "conduction_spin_splitting_coefficient_α_eV_Å": 0}, "ground_state": {"method": "r²SCAN", "program": "dft", "energy_above_hull_meV_per_atom": 9, "magnetic_order": "none"}, "notes_on_the_results": {"notes": ["Without the coupling, neither edge is a threefold level that lies clear of the other bands, so no split-off energy is given.", "The remaining notes are on the crystal's structure and ground state.", "The crystal lies 9 meV per atom above another structure of this formula, a measured one (COD 1534346) in space group C2/c."]}, "run_times": {"this_property": ["r²SCAN+SOC single point with band energies (52 atoms, 16 k-points, with a search for the band edges over many further k-points): 56 s on 16 vCPUs (AMD EPYC)."]}}